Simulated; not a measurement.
{"formula": "PbCu2O2", "space_group": "C2/c", "property": "the gap and the moments in a hybrid functional", "method": {"name": "a hybrid functional, starting from the crystal as relaxed in r²SCAN", "program": "dft", "settings": {"hybrid": "B3LYP"}, "run_in": "B3LYP", "as_run": ["The DFT code calculated the crystal as relaxed in r²SCAN, with no atom moved, in B3LYP, which has 20% exact exchange at every range, with parameters fitted to molecules."], "in_general": "Bands and any moments are made self-consistent in the hybrid from the ground state's magnetic order, with atoms held and without spin–orbit coupling. The less a crystal screens, the more exact exchange it needs. In our tests against 125 nonmagnetic solids' measured gaps, HSE06 was mostly nearer where PBE0 gave under 5 eV, which averaged 0.5 too wide. PBE0 was nearer above. Beyond 6.5 eV both fell short. The DFT code gives the levels and the moments, and our own scripts find the band edges among them.", "caveats": ["Spin–orbit coupling, which is left out, may narrow this gap. In our tests on 186 insulators with lead, pooled over methods from PBE and r²SCAN to hybrids and G₀W₀, it took 0.3 eV off the gap in the median, and up to 1.4."]}, "notes": ["The DFT code calculated the crystal as relaxed in r²SCAN, with no atom moved, in B3LYP, which has 20% exact exchange at every range, with parameters fitted to molecules."], "values": {"band_gap_by_B3LYP_in_eV": 2.11}, "structure": {"cell": {"a": 8.125, "b": 8.349, "c": 6.013, "beta": 132.51}, "sites": [["Pb", "4e", 0, 0.3769, 0.25], ["Cu", "4a", 0, 0, 0], ["Cu", "4c", 0.25, 0.25, 0], ["O", "8f", 0.1709, 0.1803, 0.2074]], "relaxed_in": "r²SCAN", "starting_structure": "a measured one from the Crystallography Open Database"}, "notes_on_the_results": {"notes": ["Band gap (B3LYP): 2.11 eV, indirect, from the zone-boundary point k = (0.5, 0.5, 0) to the zone-boundary point k = (0, 1, 0). The least direct gap is 2.25 eV, at the zone-boundary point k = (0, 1, 0). Spin–orbit coupling, which is left out, may narrow this gap. In our tests on 186 insulators with lead, pooled over methods from PBE and r²SCAN to hybrids and G₀W₀, it took 0.3 eV off the gap in the median, and up to 1.4. r²SCAN's own gap is 0.85 eV, from the zone-boundary point k = (0.5, 0.5, −0.5) to the zone-boundary point k = (0, 1, 0), and its least direct gap is 0.99 eV. Here k is in the reciprocal axes of the conventional cell."]}, "run_times": {"this_calculation": ["B3LYP single point (10 atoms, 5×5×5 k-mesh): 44 s on 16 vCPUs (Intel Xeon).", "B3LYP single point with band energies (10 atoms, 5×5×5 k-mesh, bands at 7 k-points): 41 s on 16 vCPUs (Intel Xeon).", "Together these used 23 vCPU-minutes."]}}